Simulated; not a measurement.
{"formula": "CeNiAsO", "space_group": "P4/nmm", "property": "orbital make-up of the electronic states", "method": {"name": "r²SCAN, with Löwdin's projections of the states", "program": "our DFT code", "known_error": "In our tests on 61 crystals, our DFT code and VASP agreed within 0.05 eV on a centre and 1 point on a share nine times in ten, but another choice of orbitals often changes a share by 10 to 60% of itself, and typically moves a centre by 0.1 eV, or by 0.3 for an early metal's d and 0.7 for a metal's p."}, "notes": ["Our DFT code projects the states on free atoms' orbitals, made orthogonal by Löwdin's method, and our own script averages over energy, so counts and shares are approximate.", "A shell's centre is the mean energy of the middle 80% of its filled states, over all its element's atoms, and its marks are the means around their 10% and 90% points. Its count includes its share of the bonds, so a formally empty shell has one too.", "What a shell has below the lowest energy that is counted, as in the 2s bands of N, O and F, is left out, so its count can be short.", "Energies are from the Fermi level, and states are counted down to −12 eV, or −17 for As 4s. A shell may have gaps between its marks, so its centre is a mean and needn't be a level. Weight in a distant band can pull a mark far out, and the centre too.", "Densities of states are of both spins, and are converged to about 5%, except beside narrow peaks and in dips. Those at the Fermi level are averaged over about 0.1 eV, so beside a steep edge they take in its tail.", "The rest of the states lies in shells that aren't named, such as most elements' outer s, or in no orbital, as between the atoms. Most metals' empty p shells aren't projected on, so their neighbours' counts and shares take in part of that weight.", "The d shell of Ce is wide enough to take in part of the neighbours' states, so its weight in the filled states and at the Fermi level can be too high.", "These states are calculated without spin–orbit coupling, which would split Ce 4f.", "The remaining notes are on the crystal's structure and ground state.", "r²SCAN leaves the 4f electron of trivalent Ce at the Fermi level, which can make an insulator a metal. A partly filled 4f shell has several states in r²SCAN, and a calculation can end in one that is up to 0.1 eV per atom above the lowest.", "r²SCAN can give a metal moments that are too large, or that the real one lacks, and can choose the wrong order."], "caution": "The crystal's structure or ground state is in some doubt; see the notes after the results.", "structure": {"origin_choice": 2, "cell": {"a": 4.005, "c": 8.124}, "sites": [["Ce", "2c", 0.25, 0.25, 0.3502], ["Ni", "2a", 0.75, 0.25, 0], ["As", "2c", 0.25, 0.25, 0.8533], ["O", "2b", 0.75, 0.25, 0.5]], "relaxed_in": "r²SCAN", "starting_structure": "a calculated one from the Materials Project"}, "values": {"filled_shells": {"Ce 5d": {"electrons_per_atom": 1.5, "centre_eV": -4.5, "lower_mark_eV": -6.9, "upper_mark_eV": -1.0}, "Ce 4f": {"electrons_per_atom": 1.1, "centre_eV": -0.89, "lower_mark_eV": -4.4, "upper_mark_eV": 0.0}, "Ni 3d": {"electrons_per_atom": 8.9, "centre_eV": -2.17, "lower_mark_eV": -3.9, "upper_mark_eV": -0.7}, "As 4s": {"electrons_per_atom": 1.6, "centre_eV": -11.73, "lower_mark_eV": -12.5, "upper_mark_eV": -8.6}, "As 4p": {"electrons_per_atom": 3.8, "centre_eV": -3.85, "lower_mark_eV": -5.7, "upper_mark_eV": -1.0}, "O 2p": {"electrons_per_atom": 4.6, "centre_eV": -4.67, "lower_mark_eV": -5.5, "upper_mark_eV": -3.5}}, "states_at_the_fermi_level_per_eV_per_atom": 0.9, "mean_states_per_eV_per_atom_in_ranges_from_the_fermi_level": {"−1.5 to 0 eV": 0.6, "−0.3 to 0 eV": 1.04, "0 to 0.3 eV": 0.78, "0 to 1.5 eV": 1.78}, "shares_at_the_fermi_level_percent": {"Ce 4f": 57, "Ni 3d": 20, "As 4p": 12, "Ce 5d": 6, "O 2p": 1, "the rest": 2}, "states_at_the_fermi_level_per_eV_per_atom_of_its_element": {"Ce 5d": 0.21, "Ce 4f": 2.07, "Ni 3d": 0.74, "As 4s": 0.018, "As 4p": 0.45, "O 2p": 0.042}}, "ground_state": {"method": "r²SCAN", "program": "our DFT code", "energy_above_hull_meV_per_atom": 0, "magnetic_order": "antiferromagnetic"}, "notes_on_the_results": {"notes": ["Within 1.5 eV of the Fermi level the density of states, per eV and atom and averaged over about 0.1 eV, is highest (4.65) at +1.45 eV. Within 1.5 eV of the Fermi level it is lowest (0.16) at −1.05 eV.", "The remaining notes are on the crystal's structure and ground state.", "In its magnetic order, a distortion strains the crystal by up to 0.3%, which is averaged out in the structure that is given."]}, "run_times": {"this_property": ["Our DFT code, r²SCAN single point with density of states (16 atoms, 225 k-points, 1,024-point k-mesh for the density of states, spin-polarised): 2.7 min on 16 vCPUs (Intel Xeon)."]}}